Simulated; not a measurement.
{"formula": "InAsSe3", "space_group": "Cmc2_1", "property": "piezoelectric response", "method": {"name": "r²SCAN+rVV10, from the Berry phases and stresses of strained cells, the Born charges and the vibrations at Γ, at 0 K, with the response to a field in r²SCAN", "program": "dft", "known_error": "In our tests of r²SCAN on three crystals like wurtzite, d₃₃ was 2 to 20% from the measured one, and a soft crystal's coefficients, or those whose electrons' and atoms' parts largely cancel, can be much further off."}, "notes": ["The coefficients are the independent ones of one domain, in Voigt's notation, with x along a and y in the plane of a and b. e is for a held strain, and d for a free crystal."], "caution": "Some of these results are doubtful; see the notes after them.", "values": {"largest_longitudinal_e_C_per_m2": null, "largest_longitudinal_d_pC_per_N": null, "largest_shear_d_pC_per_N": null, "size_of_hydrostatic_d_pC_per_N": null, "largest_longitudinal_g_mV_m_per_N": null, "largest_thickness_coupling_k2_percent": null, "largest_shear_thickness_coupling_k2_percent": null, "largest_clamped_film_e31f_C_per_m2": null, "largest_harvesting_figure_GPa": null, "e_C_per_m2": null, "d_pC_per_N": null}, "structure": {"cell": {"a": 3.855, "b": 19.414, "c": 6.598}, "sites": [["In", "4a", 0, 0.162, 0], ["As", "4a", 0, 0.3522, 0.0001], ["Se", "4a", 0, 0.0791, 0.3424], ["Se", "4a", 0, 0.2502, 0.6535], ["Se", "4a", 0, 0.4164, 0.3236]], "relaxed_in": "r²SCAN+rVV10", "starting_structure": "a calculated one from the Alexandria database"}, "ground_state": {"method": "r²SCAN+rVV10", "program": "dft", "energy_above_hull_meV_per_atom": 4, "magnetic_order": "none"}, "notes_on_the_results": {"notes": ["No reliable coefficients were found. With the atoms free, the lowest eigenvalue of the elastic constants, which counts a shear's constant twice, is −13.3 GPa, and still −6.1 GPa with the vibrations and strains stiffened by their likely error, so in this method the structure is mechanically unstable. The lowest eigenvalue belongs to the strain ε₄, with x along a and y in the plane of a and b. What the strained cells gave in r²SCAN+rVV10 follows. Those numbers are for a cell that is held in this shape, and don't count as results. Elastic constants, with the atoms free and no field: C₁₁ = 107, C₁₂ = 19.0, C₁₃ = 37.0, C₂₂ = 40.4, C₂₃ = 10.3, C₃₃ = 91.1, C₄₄ = −6.7, C₅₅ = 31.9 and C₆₆ = 20.1 GPa. Piezoelectric stress coefficients, with x along a and y in the plane of a and b: e₁₅ = 0.20, e₂₄ = −0.03, e₃₁ = 0.23, e₃₂ = 0.26 and e₃₃ = −0.04 C/m².", "The remaining notes are on the crystal's structure and ground state.", "The crystal's relaxation moved far from the starting structure.", "At its size, the gap in r²SCAN+rVV10 is typically 20 to 40% too narrow, by our tests, and can be under half the real one."]}, "run_times": {"this_property": ["r²SCAN+rVV10 finite-difference Γ-point phonons with their ground state (10 atoms, 135 k-points): 2.7 min on 16 vCPUs (AMD EPYC).", "r²SCAN DFPT permittivity and Born charges with their ground state (10 atoms, 135 k-points, 288-point k-mesh for the density and further k-points of its own for the field's response): 4.1 min on 4 vCPUs (AMD EPYC 9R45).", "r²SCAN+rVV10 single point with Berry-phase polarisation, 7 runs (10 atoms, 405 k-points): 68 s to 1.7 min each on 16 vCPUs (AMD EPYC), summing to 11 min.", "Together these used 3.9 vCPU-hours."]}}